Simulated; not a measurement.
{"formula": "TaNbMo6", "space_group": "Amm2", "property": "Bader charges", "method": {"name": "r²SCAN, with Bader's analysis of the density", "program": "our DFT code", "known_error": "In our tests on over 100 crystals, our DFT code's and VASP's mean charges of an element differed by 0.01 e in the median, and by about 0.3 e at most, in perchlorates, where our DFT code's match a calculation with all the electrons."}, "notes": ["A Bader charge is not an oxidation state: in a salt it's usually smaller, and in an alloy it also counts how the atoms share the space.", "Our own script averages the atoms' charges, and gives any maximum of the density on a bond between two like atoms of a non-metal or metalloid to those atoms.", "Electrons between the atoms, as in an electride, count as an atom's unless the density has a maximum there.", "The values leave out spin–orbit coupling."], "values": {"mean_charges_e": {"Ta": 0.48, "Nb": 0.57, "Mo": -0.18}, "mean_basin_volumes_Å3": {"Ta": 15.4, "Nb": 14.5, "Mo": 16.5}}, "structure": {"cell": {"a": 4.508, "b": 8.984, "c": 6.375}, "sites": [["Ta", "2a", 0, 0, 0], ["Nb", "2b", 0.5, 0, 0.258], ["Mo", "2a", 0, 0, 0.5054], ["Mo", "2b", 0.5, 0, 0.7513], ["Mo", "4d", 0, 0.2499, 0.2526], ["Mo", "4e", 0.5, 0.2487, 0.0041]], "relaxed_in": "r²SCAN", "starting_structure": "a calculated one from the Alexandria database"}, "ground_state": {"method": "r²SCAN", "program": "our DFT code", "energy_above_hull_meV_per_atom": 27, "magnetic_order": "none"}, "notes_on_the_results": {"notes": ["The remaining notes are on the crystal's structure and ground state.", "Another structure of this formula, one from OQMD in space group P4/mmm, lies 18 meV per atom below the crystal."]}, "run_times": {"this_property": ["Our DFT code, r²SCAN single point with Bader charges (8 atoms, 672 k-points): 48 s on 4 vCPUs (AMD EPYC)."]}}